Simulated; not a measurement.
{"formula": "RbPu2F7", "space_group": "Cmmm", "property": "lattice thermal conductivity", "of": {"temperature_K": 300}, "method": {"name": "harmonic phonons by finite displacements in r²SCAN", "program": "Our DFT code for the forces and phonopy 4.13 for the interpolation, with our own scripts for the force constants and sums", "known_error": "In our tests of r²SCAN, 11 of 136 crystals with a measured structure had an imaginary mode, and in 7 crystals whose lowest mode was at 20i to 73i cm⁻¹, VASP's lay within 9 cm⁻¹ of it."}, "notes": ["Wavevectors q are in the reciprocal axes of the conventional cell. After ≡ comes the shortest equivalent one.", "The vibrations are calculated without spin–orbit coupling, which can shift them with such heavy atoms.", "We haven't tested the vibrations of any compound of Np, Pu, Am or Cm against measurement.", "The remaining notes are on the crystal's structure and ground state.", "A partly filled 5f shell has several states in r²SCAN, and a calculation can end in one that is up to 0.1 eV per atom above the lowest, with another gap and another ranking of the magnetic orders.", "r²SCAN puts the filled 5f levels of plutonium too high and the empty ones too low, so the real gap may be much wider than r²SCAN's, as it was by 1.5 to 2 eV in our tests of three dioxides.", "With spin–orbit coupling a gap in r²SCAN is usually too narrow, so it needn't be nearer the real one than the gap without.", "r²SCAN can choose the wrong magnetic order, or give one to a crystal that really has none."], "caution": "Some of these results are doubtful; see the notes after them.", "values": {"conductivity_W_per_m_K": null}, "structure": {"cell": {"a": 7.351, "b": 11.951, "c": 4.542}, "sites": [["Rb", "2a", 0, 0, 0], ["Pu", "4j", 0, 0.3077, 0.5], ["F", "2c", 0.5, 0, 0.5], ["F", "4i", 0, 0.2899, 0], ["F", "8q", 0.1873, 0.1451, 0.5]], "relaxed_in": "r²SCAN", "starting_structure": "a calculated one from the Alexandria database"}, "ground_state": {"method": "r²SCAN", "program": "our DFT code", "energy_above_hull_meV_per_atom": 81, "magnetic_order": "ferromagnetic"}, "notes_on_the_results": {"notes": ["No conductivity was calculated, since the Boltzmann equation needs every phonon to be real.", "There are imaginary modes at 6 of the 6 wavevectors that were calculated. The lowest calculated mode is 72i cm⁻¹ at the zone-boundary point q = (1, 0, 0) ≡ (0, 1, 0). It has 98% of its kinetic energy on F, and moves the atoms mostly along c. F moves furthest. So the crystal would distort at 0 K, unless zero-point motion prevents it. Heat can make such a structure stable, which harmonic phonons can't show.", "The remaining notes are on the crystal's structure and ground state.", "The ground state's moments on plutonium are the spins alone, without the orbital moments that spin–orbit coupling brings. The real moments on plutonium, and their order, may be quite different, or they may vanish."]}, "run_times": {"this_property": ["Our DFT code, r²SCAN single point (10 atoms, 128 k-points, spin-polarised): 2.0 min on 4 vCPUs (Intel Xeon).", "Our DFT code, r²SCAN single point, 48 runs (spin-polarised): from 1.9 min (10 atoms, 128 k-points) to 33 min (20 atoms, 64 k-points) on 16 vCPUs, summing to 9.2 h.", "Our DFT code, PBEsol+U single point, 5 runs (10 atoms, spin-polarised): from 7 s (24 k-points, light settings) to 58 s (192 k-points) on 4 vCPUs (Intel Xeon), summing to 2.0 min.", "Our DFT code, PBEsol+U search for the lowest filling of the orbitals, 2 runs (10 atoms, 12 k-points, spin-polarised, light settings): 9 to 36 s each on 4 vCPUs (Intel Xeon).", "Our DFT code, PBEsol+U relaxation (10 atoms, 54 k-points, spin-polarised, 7 steps): 91 s on 4 vCPUs (Intel Xeon).", "Our DFT code, PBEsol+U single point with band energies (10 atoms, 192 k-points, bands at 73 k-points, spin-polarised): 26 s on 16 vCPUs (Intel Xeon).", "Our DFT code, PBEsol+U single point with band energies (10 atoms, 192 k-points, bands at 15 k-points, spin-polarised): 39 s on 4 vCPUs (Intel Xeon).", "Our DFT code, PBEsol+U DFPT permittivity and Born charges with their ground state (10 atoms, 48 k-points, spin-polarised): 78 s on 16 vCPUs (Intel Xeon).", "phonopy, phonon spectrum and thermal properties from given force constants (10 atoms): 3 s on 4 vCPUs (AMD EPYC).", "phonopy, phonon density of states from given force constants (10 atoms): 3 s on 4 vCPUs (AMD EPYC).", "Together these used 149 vCPU-hours."]}}